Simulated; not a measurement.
{"pair": "Ge–Au", "atomic_numbers": [32, 79], "series": ["Short-range repulsion between Ge and another atom", "Short-range repulsion between Au and another atom"], "about": "The energy of two neutral atoms as they're pushed together, over that of the separate atoms in the same method. It sets how an ion scatters and slows in plasma etching, sputtering and implantation. Each value is that of the lowest electronic state found with the nuclei at rest. A real collision can be too fast to stay in that state, and can eject electrons, and in a solid the neighbours change the last few eV.", "method": "All-electron calculations in PySCF, spin-unrestricted, with scalar relativity (spin-free X2C), Gaussian nuclei, density fitting and no spin–orbit coupling. The basis is Dyall's uncontracted all-electron triple-zeta one, to which we added even-tempered diffuse functions, and d and f functions in its gaps. It has no counterpoise correction. Of the functionals, r²SCAN is the main one, and only ωB97M-V has a term for dispersion.", "search": "At each distance r²SCAN searched the spins and the numbers of filled σ, π, δ and φ orbitals, in the like double-zeta basis, with real orbitals and the symmetry C2v. It moved one electron at a time, tried the neighbouring distances' configurations and orbitals, and tried opposite spins on the two atoms. The other methods ranked up to twelve of its configurations within 2 eV of its lowest, in that basis. Its own lowest few and each of theirs were then run in the triple-zeta basis, where each method gives its lowest. They all start from r²SCAN's orbitals, so they can miss a state that it puts higher or lacks, as where Hartree–Fock would part the two spins further, or slide into another of the same symmetry. No solution's stability was tested, so one may be a saddle point, and too high. For each free atom, up to eight within 2 eV were run in every method. A d-block atom was also run from every high-spin filling of its s and d orbitals, and of their hybrids. Under about 100 eV, Hartree–Fock then made a like search of its own for the pair, and gives the lower of its two results. MP2 and CCSD(T) weren't run on that search's states.", "correlated_methods": "CCSD(T) is unrestricted MP2 in the triple-zeta basis, plus the difference between CCSD(T) and MP2 in the double-zeta one, without its highest empty orbitals. For the pair it's the lowest over the configurations that are lowest in r²SCAN, ωB97M-V or MP2. A run with an amplitude over 0.6 has broken down, and isn't counted, for the pair or for an atom. CCSD(T) also needs the same Hartree–Fock determinant in both bases. So under 100 eV it isn't given where a jump in the difference between their MP2 correlation energies suggests otherwise, as at about 0.2% of points. MP2 and CCSD(T) correlate the outer 25 of the 111 electrons, and are given only at distances where a gap still lies between those and the rest. In MP2 tests of four heavy pairs that freeze shallow shells, that raised the repulsion by up to 4% at 20 to 110 eV, and by up to 16% at a few eV.", "formulas": "ZBL, Kr–C and Molière aren't calculations of this pair. They're the general screened Coulomb formulas that simulators of sputtering and implantation use, with the last two on Firsov's screening length, as in SDTrimSP's manual (Mutzke et al., report IPP 2019-02).", "numerical_checks": "A sample of 89 pairs was searched again, about twice as widely. Atoms with open d shells are the hardest to search, and there is one such atom in 39 of those pairs, and two in 14. Of the sample's 1845 distances, the second search was over 0.05 eV lower at 5 (at worst by 0.08 eV, for Mg–La at 2.2 Å, or 4% of its energy of 2.11 eV), and the first at 4 (at worst by 0.12 eV, for Br–Zr at 2 Å, or 7.1% of its energy of -1.67 eV). At 24 test geometries of 12 pairs, a much finer grid, exact integrals on the same density, and dropping fewer nearly dependent functions each moved r²SCAN's repulsion by at most 0.004 eV, and at most 0.7%.", "lab_check": "This sort of pair hasn't been checked against measurements, which we have only for pairs of noble gases. Pairs of noble gases missed our check against 26 curves of 14 pairs, which were fitted to the scattering of fast beams between 1954 and 1974, and mostly come from one review (Leonas, Sov. Phys. Usp. 15, 266 (1973)). At the middles of those curves, from 0.4 to 78 eV, r²SCAN's closest approach is off by a mean 5.4% (the mark was 5%, the signed mean is +3.7% and the worst 13%), CCSD(T)'s by 5.4% and the ZBL formula's by 9.7%. In its changes between pairs, of a mean 0.61 Å, r²SCAN is off by 21% (the mark was a third), with the right sign in 219 of the 222 over 0.1 Å.", "free_atoms_in_r²SCAN": {"Ge": {"spin": 2, "highest_filled_level_eV": -4.69}, "Au": {"spin": 1, "highest_filled_level_eV": -6.33}}, "energies_eV": [{"distance_Å": 0.35, "r²SCAN": 8716.7, "LDA": 8697.1, "PBE0": 8711.4, "ωB97M-V": 8715.8, "Hartree–Fock": 8719.9, "ZBL": 9582.3, "Kr–C": 8663.0, "Molière": 9849.3}, {"distance_Å": 0.4, "r²SCAN": 5976.7, "LDA": 5960.9, "PBE0": 5972.9, "ωB97M-V": 5976.4, "Hartree–Fock": 5980.1, "ZBL": 6602.0, "Kr–C": 5915.7, "Molière": 7035.0}, {"distance_Å": 0.45, "r²SCAN": 4222.1, "LDA": 4209.0, "PBE0": 4219.5, "ωB97M-V": 4222.5, "Hartree–Fock": 4226.5, "ZBL": 4677.3, "Kr–C": 4148.8, "Molière": 5131.5}, {"distance_Å": 0.5, "r²SCAN": 3023.2, "LDA": 3012.0, "PBE0": 3021.4, "ωB97M-V": 3024.0, "Hartree–Fock": 3028.1, "ZBL": 3389.4, "Kr–C": 2974.6, "Molière": 3801.2}, {"distance_Å": 0.6, "r²SCAN": 1584.5, "LDA": 1577.2, "PBE0": 1583.6, "ωB97M-V": 1585.3, "Hartree–Fock": 1586.7, "ZBL": 1875.9, "Kr–C": 1611.6, "Molière": 2155.4}, {"distance_Å": 0.7, "r²SCAN": 886.3, "LDA": 881.1, "PBE0": 886.1, "ωB97M-V": 887.2, "Hartree–Fock": 888.5, "ZBL": 1094.5, "Kr–C": 920.9, "Molière": 1260.0}, {"distance_Å": 0.8, "r²SCAN": 527.0, "LDA": 522.8, "PBE0": 527.2, "ωB97M-V": 527.9, "Hartree–Fock": 529.9, "ZBL": 664.1, "Kr–C": 546.7, "Molière": 752.5}, {"distance_Å": 0.9, "r²SCAN": 325.2, "LDA": 321.7, "PBE0": 325.6, "ωB97M-V": 326.1, "Hartree–Fock": 328.7, "MP2": 327.5, "CCSD(T)": 328.0, "ZBL": 415.7, "Kr–C": 333.6, "Molière": 456.7}, {"distance_Å": 1.0, "r²SCAN": 203.8, "LDA": 200.9, "PBE0": 204.5, "ωB97M-V": 205.1, "Hartree–Fock": 207.9, "MP2": 205.2, "CCSD(T)": 206.1, "ZBL": 267.0, "Kr–C": 207.8, "Molière": 280.6}, {"distance_Å": 1.1, "r²SCAN": 127.0, "LDA": 124.8, "PBE0": 127.8, "ωB97M-V": 128.3, "Hartree–Fock": 130.5, "MP2": 127.7, "CCSD(T)": 128.5, "ZBL": 175.5, "Kr–C": 131.4, "Molière": 174.2}, {"distance_Å": 1.2, "r²SCAN": 79.01, "LDA": 76.82, "PBE0": 79.63, "ωB97M-V": 80.04, "Hartree–Fock": 81.94, "MP2": 79.09, "CCSD(T)": 79.93, "ZBL": 117.7, "Kr–C": 84.1, "Molière": 109.0}, {"distance_Å": 1.3, "r²SCAN": 48.5, "LDA": 46.67, "PBE0": 49.13, "ωB97M-V": 49.5, "Hartree–Fock": 51.59, "MP2": 48.41, "CCSD(T)": 49.21, "ZBL": 80.43, "Kr–C": 54.31, "Molière": 68.72}, {"distance_Å": 1.4, "r²SCAN": 29.25, "LDA": 27.67, "PBE0": 29.87, "ωB97M-V": 30.21, "Hartree–Fock": 32.51, "MP2": 29.09, "CCSD(T)": 29.85, "ZBL": 55.89, "Kr–C": 35.32, "Molière": 43.57}, {"distance_Å": 1.5, "r²SCAN": 16.99, "LDA": 15.6, "PBE0": 17.61, "ωB97M-V": 17.93, "Hartree–Fock": 20.22, "MP2": 16.84, "CCSD(T)": 17.55, "ZBL": 39.44, "Kr–C": 23.12, "Molière": 27.77}, {"distance_Å": 1.6, "r²SCAN": 9.165, "LDA": 7.919, "PBE0": 9.765, "ωB97M-V": 10.07, "Hartree–Fock": 12.31, "MP2": 9.037, "CCSD(T)": 9.698, "ZBL": 28.21, "Kr–C": 15.2, "Molière": 17.77}, {"distance_Å": 1.8, "r²SCAN": 1.025, "LDA": -0.004, "PBE0": 1.582, "ωB97M-V": 1.858, "Hartree–Fock": 3.966, "MP2": 1.0, "CCSD(T)": 1.53, "ZBL": 14.96, "Kr–C": 6.656, "Molière": 7.366}, {"distance_Å": 2.0, "r²SCAN": -2.086, "LDA": -2.961, "PBE0": -1.589, "ωB97M-V": -1.337, "Hartree–Fock": 0.584, "MP2": -1.997, "CCSD(T)": -1.621, "ZBL": 8.253, "Kr–C": 2.952, "Molière": 3.091}, {"distance_Å": 2.2, "r²SCAN": -3.049, "LDA": -3.813, "PBE0": -2.616, "ωB97M-V": -2.389, "Hartree–Fock": -0.673, "MP2": -2.861, "CCSD(T)": -2.633, "ZBL": 4.69, "Kr–C": 1.323, "Molière": 1.31}], "closest_approach": {"about": "The turning point of a head-on collision with that energy in the centre-of-mass frame, by interpolating each method's energies.", "values": [{"energy_eV": 1, "distance_Å": {"r²SCAN": 1.801, "LDA": 1.76, "PBE0": 1.825, "ωB97M-V": 1.838, "Hartree–Fock": 1.962, "MP2": 1.8, "CCSD(T)": 1.823, "ZBL": 2.785, "Kr–C": 2.27, "Molière": 2.263}, "formulas'_errors_in_%_of_r²SCAN's_distance": {"ZBL": 54.7, "Kr–C": 26.1, "Molière": 25.7}, "of_the_methods_but_Hartree–Fock": {"spread_in_%_of_r²SCAN's_distance": 4.3, "against_ZBL": "all stop the atoms closer together"}}, {"energy_eV": 3, "distance_Å": {"r²SCAN": 1.731, "LDA": 1.7, "PBE0": 1.748, "ωB97M-V": 1.758, "Hartree–Fock": 1.841, "MP2": 1.729, "CCSD(T)": 1.746, "ZBL": 2.364, "Kr–C": 1.996, "Molière": 2.007}, "formulas'_errors_in_%_of_r²SCAN's_distance": {"ZBL": 36.6, "Kr–C": 15.3, "Molière": 16.0}, "of_the_methods_but_Hartree–Fock": {"spread_in_%_of_r²SCAN's_distance": 3.3, "against_ZBL": "all stop the atoms closer together"}}, {"energy_eV": 10, "distance_Å": {"r²SCAN": 1.587, "LDA": 1.568, "PBE0": 1.596, "ωB97M-V": 1.601, "Hartree–Fock": 1.64, "MP2": 1.585, "CCSD(T)": 1.595, "ZBL": 1.934, "Kr–C": 1.701, "Molière": 1.73}, "formulas'_errors_in_%_of_r²SCAN's_distance": {"ZBL": 21.9, "Kr–C": 7.2, "Molière": 9.0}, "of_the_methods_but_Hartree–Fock": {"spread_in_%_of_r²SCAN's_distance": 2.1, "against_ZBL": "all stop the atoms closer together"}}, {"energy_eV": 30, "distance_Å": {"r²SCAN": 1.395, "LDA": 1.385, "PBE0": 1.399, "ωB97M-V": 1.401, "Hartree–Fock": 1.417, "MP2": 1.394, "CCSD(T)": 1.399, "ZBL": 1.581, "Kr–C": 1.438, "Molière": 1.483}, "formulas'_errors_in_%_of_r²SCAN's_distance": {"ZBL": 13.4, "Kr–C": 3.1, "Molière": 6.3}, "of_the_methods_but_Hartree–Fock": {"spread_in_%_of_r²SCAN's_distance": 1.2, "against_ZBL": "all stop the atoms closer together"}}, {"energy_eV": 100, "distance_Å": {"r²SCAN": 1.151, "LDA": 1.146, "PBE0": 1.152, "ωB97M-V": 1.153, "Hartree–Fock": 1.157, "MP2": 1.151, "CCSD(T)": 1.153, "ZBL": 1.242, "Kr–C": 1.161, "Molière": 1.219}, "formulas'_errors_in_%_of_r²SCAN's_distance": {"ZBL": 8.0, "Kr–C": 0.9, "Molière": 5.9}, "of_the_methods_but_Hartree–Fock": {"spread_in_%_of_r²SCAN's_distance": 0.6, "against_ZBL": "all stop the atoms closer together"}}, {"energy_eV": 300, "distance_Å": {"r²SCAN": 0.917, "LDA": 0.915, "PBE0": 0.917, "ωB97M-V": 0.918, "Hartree–Fock": 0.92, "MP2": 0.919, "CCSD(T)": 0.919, "ZBL": 0.973, "Kr–C": 0.922, "Molière": 0.986}, "formulas'_errors_in_%_of_r²SCAN's_distance": {"ZBL": 6.1, "Kr–C": 0.5, "Molière": 7.5}, "of_the_methods_but_Hartree–Fock": {"spread_in_%_of_r²SCAN's_distance": 0.5, "against_ZBL": "all stop the atoms closer together"}}, {"energy_eV": 1000, "distance_Å": {"r²SCAN": 0.678, "LDA": 0.677, "PBE0": 0.678, "ωB97M-V": 0.678, "Hartree–Fock": 0.679, "ZBL": 0.718, "Kr–C": 0.685, "Molière": 0.744}, "formulas'_errors_in_%_of_r²SCAN's_distance": {"ZBL": 5.8, "Kr–C": 1.0, "Molière": 9.8}, "of_the_methods_but_Hartree–Fock": {"spread_in_%_of_r²SCAN's_distance": 0.2, "against_ZBL": "all stop the atoms closer together"}}, {"energy_eV": 3000, "distance_Å": {"r²SCAN": 0.501, "LDA": 0.501, "PBE0": 0.501, "ωB97M-V": 0.501, "Hartree–Fock": 0.501, "ZBL": 0.52, "Kr–C": 0.4987, "Molière": 0.541}, "formulas'_errors_in_%_of_r²SCAN's_distance": {"ZBL": 3.7, "Kr–C": -0.5, "Molière": 7.9}, "of_the_methods_but_Hartree–Fock": {"spread_in_%_of_r²SCAN's_distance": 0.1, "against_ZBL": "all stop the atoms closer together"}}]}, "momentum_transfer_cross_section": {"about": "The classical scattering integral of 1 − cos θ over the impact area, at that energy in the centre-of-mass frame, by our own quadrature. A calculated curve counts only where it's positive, so the pair's attraction is left out. The nuclear stopping is the energy that the moving atom loses to one at rest, integrated over the impact area, and so is that area times half its loss in a head-on collision. It's for the elements' mean masses, and leaves out electronic stopping.", "values": [{"energy_eV": 100, "area_Å²": {"r²SCAN": 4.73, "LDA": 4.69, "PBE0": 4.75, "ωB97M-V": 4.75, "Hartree–Fock": 4.79, "MP2": 4.73, "CCSD(T)": 4.75, "ZBL": 5.59, "Kr–C": 4.82, "Molière": 5.24}, "formulas'_errors_in_%_of_r²SCAN's_area": {"ZBL": 18.1, "Kr–C": 1.8, "Molière": 10.7}, "nuclear_stopping": {"Ge on Au": {"energy_in_the_laboratory_eV": 137, "eV_Å²": {"r²SCAN": 255.0, "ZBL": 301.0}}, "Au on Ge": {"energy_in_the_laboratory_eV": 371, "eV_Å²": {"r²SCAN": 692.0, "ZBL": 817.0}}}}, {"energy_eV": 300, "area_Å²": {"r²SCAN": 3.12, "LDA": 3.1, "PBE0": 3.12, "ωB97M-V": 3.12, "Hartree–Fock": 3.13, "MP2": 3.12, "CCSD(T)": 3.13, "ZBL": 3.5, "Kr–C": 3.12, "Molière": 3.52}, "formulas'_errors_in_%_of_r²SCAN's_area": {"ZBL": 12.3, "Kr–C": 0.3, "Molière": 13.0}, "nuclear_stopping": {"Ge on Au": {"energy_in_the_laboratory_eV": 411, "eV_Å²": {"r²SCAN": 504.0, "ZBL": 566.0}}, "Au on Ge": {"energy_in_the_laboratory_eV": 1114, "eV_Å²": {"r²SCAN": 1370.0, "ZBL": 1530.0}}}}, {"energy_eV": 1000, "area_Å²": {"r²SCAN": 1.76, "LDA": 1.75, "PBE0": 1.76, "ωB97M-V": 1.76, "Hartree–Fock": 1.76, "ZBL": 1.96, "Kr–C": 1.78, "Molière": 2.09}, "formulas'_errors_in_%_of_r²SCAN's_area": {"ZBL": 11.6, "Kr–C": 1.5, "Molière": 18.8}, "nuclear_stopping": {"Ge on Au": {"energy_in_the_laboratory_eV": 1369, "eV_Å²": {"r²SCAN": 948.0, "ZBL": 1060.0}}, "Au on Ge": {"energy_in_the_laboratory_eV": 3712, "eV_Å²": {"r²SCAN": 2570.0, "ZBL": 2870.0}}}}, {"energy_eV": 3000, "area_Å²": {"r²SCAN": 0.978, "LDA": 0.976, "PBE0": 0.978, "ωB97M-V": 0.978, "Hartree–Fock": 0.978, "ZBL": 1.07, "Kr–C": 0.982, "Molière": 1.17}, "formulas'_errors_in_%_of_r²SCAN's_area": {"ZBL": 9.5, "Kr–C": 0.4, "Molière": 19.1}, "nuclear_stopping": {"Ge on Au": {"energy_in_the_laboratory_eV": 4106, "eV_Å²": {"r²SCAN": 1580.0, "ZBL": 1730.0}}, "Au on Ge": {"energy_in_the_laboratory_eV": 11136, "eV_Å²": {"r²SCAN": 4290.0, "ZBL": 4690.0}}}}]}, "electronic_states": {"about": "In r²SCAN. The screening is the energy as a share of the bare nuclei's repulsion. The spin is the excess of electrons with one spin over those with the other, or 2S. Where S² is well over S(S + 1), the determinant mixes several spin states, and its spin needn't be the true ground state's. Other methods' spins are given where their lowest configuration's differs. A dipole is positive if the second atom's end is. The next configuration's energy is over the lowest's, and is given only where one that was run lies within 1 eV. It has to differ in its numbers of σ, π, δ or φ electrons, or of doubly filled orbitals.", "values": [{"distance_Å": 0.35, "screening": 0.0838, "electrons": "40 σ, 47 π, 20 δ, 4 φ", "spin": 1, "S²": 1.17, "highest_filled_level_eV": -3.67, "dipole_D": -1.63, "next_configuration_eV": 0.52, "starts_tried": 13}, {"distance_Å": 0.4, "screening": 0.0657, "electrons": "40 σ, 47 π, 20 δ, 4 φ", "spin": 1, "S²": 0.78, "highest_filled_level_eV": -4.14, "dipole_D": -1.9, "next_configuration_eV": 0.77, "starts_tried": 14}, {"distance_Å": 0.45, "screening": 0.0522, "electrons": "40 σ, 47 π, 20 δ, 4 φ", "spin": 1, "S²": 0.77, "highest_filled_level_eV": -4.39, "dipole_D": -3.7, "starts_tried": 12}, {"distance_Å": 0.5, "screening": 0.0415, "electrons": "40 σ, 47 π, 20 δ, 4 φ", "spin": 1, "S²": 0.76, "highest_filled_level_eV": -4.18, "dipole_D": -4.63, "starts_tried": 10}, {"distance_Å": 0.6, "screening": 0.0261, "electrons": "40 σ, 47 π, 20 δ, 4 φ", "spin": 1, "S²": 0.76, "highest_filled_level_eV": -4.21, "dipole_D": -3.42, "starts_tried": 8}, {"distance_Å": 0.7, "screening": 0.017, "electrons": "40 σ, 47 π, 20 δ, 4 φ", "spin": 1, "S²": 0.76, "highest_filled_level_eV": -4.55, "dipole_D": -2.71, "starts_tried": 6}, {"distance_Å": 0.8, "screening": 0.0116, "electrons": "40 σ, 47 π, 20 δ, 4 φ", "spin": 1, "S²": 0.76, "highest_filled_level_eV": -4.98, "dipole_D": -1.88, "starts_tried": 6}, {"distance_Å": 0.9, "screening": 0.00804, "electrons": "40 σ, 47 π, 20 δ, 4 φ", "spin": 1, "S²": 0.75, "highest_filled_level_eV": -5.14, "dipole_D": -0.88, "starts_tried": 11}, {"distance_Å": 1.0, "screening": 0.0056, "electrons": "41 σ, 46 π, 20 δ, 4 φ", "spin": 3, "S²": 3.76, "highest_filled_level_eV": -4.94, "dipole_D": -1.7, "next_configuration_eV": 0.65, "starts_tried": 12}, {"distance_Å": 1.1, "screening": 0.00384, "electrons": "41 σ, 46 π, 20 δ, 4 φ", "spin": 3, "S²": 3.76, "highest_filled_level_eV": -5.17, "dipole_D": -1.11, "next_configuration_eV": 0.77, "starts_tried": 11}, {"distance_Å": 1.2, "screening": 0.0026, "electrons": "42 σ, 45 π, 20 δ, 4 φ", "spin": 1, "S²": 0.75, "highest_filled_level_eV": -4.72, "dipole_D": -1.12, "spin_in_other_methods": {"Hartree–Fock": 3}, "next_configuration_eV": 0.12, "starts_tried": 10}, {"distance_Å": 1.3, "screening": 0.00173, "electrons": "42 σ, 45 π, 20 δ, 4 φ", "spin": 1, "S²": 0.76, "highest_filled_level_eV": -4.53, "dipole_D": -0.62, "spin_in_other_methods": {"Hartree–Fock": 3}, "next_configuration_eV": 0.63, "starts_tried": 10}, {"distance_Å": 1.4, "screening": 0.00112, "electrons": "42 σ, 45 π, 20 δ, 4 φ", "spin": 1, "S²": 0.76, "highest_filled_level_eV": -4.4, "dipole_D": -0.26, "spin_in_other_methods": {"Hartree–Fock": 3}, "next_configuration_eV": 0.98, "starts_tried": 10}, {"distance_Å": 1.5, "screening": 0.0007, "electrons": "42 σ, 45 π, 20 δ, 4 φ", "spin": 1, "S²": 0.76, "highest_filled_level_eV": -4.32, "dipole_D": 0.0, "starts_tried": 10}, {"distance_Å": 1.6, "screening": 0.000403, "electrons": "42 σ, 45 π, 20 δ, 4 φ", "spin": 1, "S²": 0.76, "highest_filled_level_eV": -4.28, "dipole_D": 0.17, "starts_tried": 10}, {"distance_Å": 1.8, "screening": 5.07e-05, "electrons": "42 σ, 45 π, 20 δ, 4 φ", "spin": 1, "S²": 0.76, "highest_filled_level_eV": -4.26, "dipole_D": 0.31, "starts_tried": 10}, {"distance_Å": 2.0, "screening": -0.000115, "electrons": "42 σ, 45 π, 20 δ, 4 φ", "spin": 1, "S²": 0.76, "highest_filled_level_eV": -4.32, "dipole_D": 0.22, "starts_tried": 10}, {"distance_Å": 2.2, "screening": -0.000184, "electrons": "42 σ, 45 π, 20 δ, 4 φ", "spin": 1, "S²": 0.76, "highest_filled_level_eV": -4.42, "dipole_D": -0.08, "starts_tried": 14}]}, "convergence_with_the_basis": [{"distance_Å": 0.5, "r²SCAN_eV": {"double_zeta": 3057.5, "triple_zeta": 3023.2, "quadruple_zeta": 3018.6}, "triple_over_quadruple_in_%": 0.2}, {"distance_Å": 0.9, "r²SCAN_eV": {"double_zeta": 329.2, "triple_zeta": 325.2, "quadruple_zeta": 323.5}, "triple_over_quadruple_in_%": 0.5}, {"distance_Å": 1.4, "r²SCAN_eV": {"double_zeta": 29.74, "triple_zeta": 29.25, "quadruple_zeta": 29.11}, "triple_over_quadruple_in_%": 0.5}, {"distance_Å": 1.8, "r²SCAN_eV": {"double_zeta": 1.224, "triple_zeta": 1.025, "quadruple_zeta": 0.996}, "triple_over_quadruple_in_%": 3.0}], "against_VASP": {"about": "How close VASP's PAW files can come. These are other runs than those above: r²SCAN without spin and with Fermi smearing of 0.3 eV, for the pair and its atoms, so that both codes treat spin and occupations alike. The values are free energies. VASP had its PBE-made files, a cubic box of 11 Å and the stated cutoff. Its error is against PySCF with all electrons, and includes those of its frozen cores, its overlapping spheres, its cutoff and its box, and that of PySCF's basis. The box's reached 3.5% in tests with Cs, at 3 eV. VASP's error is given as a percentage only where the all-electron repulsion is over 3 eV. A null is a run that didn't converge or finish, as VASP's may not where its spheres overlap far.", "values": [{"distance_Å": 1.1, "all_electrons_eV": 127.2, "VASP_eV": {"Ge and Au at 400 eV": 68.69, "Ge_d and Au at 400 eV": 70.79, "Ge_sv_GW and Au_sv_GW at 900 eV": 151.8}, "error_in_%": {"Ge and Au at 400 eV": -46.0, "Ge_d and Au at 400 eV": -44.4, "Ge_sv_GW and Au_sv_GW at 900 eV": 19.3}}, {"distance_Å": 1.2, "all_electrons_eV": 78.68, "VASP_eV": {"Ge and Au at 400 eV": 48.13, "Ge_d and Au at 400 eV": 46.73, "Ge_sv_GW and Au_sv_GW at 900 eV": 89.58}, "error_in_%": {"Ge and Au at 400 eV": -38.8, "Ge_d and Au at 400 eV": -40.6, "Ge_sv_GW and Au_sv_GW at 900 eV": 13.9}}, {"distance_Å": 1.3, "all_electrons_eV": 48.2, "VASP_eV": {"Ge and Au at 400 eV": 33.18, "Ge_d and Au at 400 eV": 31.69, "Ge_sv_GW and Au_sv_GW at 900 eV": 52.97}, "error_in_%": {"Ge and Au at 400 eV": -31.2, "Ge_d and Au at 400 eV": -34.3, "Ge_sv_GW and Au_sv_GW at 900 eV": 9.9}}, {"distance_Å": 1.4, "all_electrons_eV": 28.95, "VASP_eV": {"Ge and Au at 400 eV": 22.04, "Ge_d and Au at 400 eV": 21.33, "Ge_sv_GW and Au_sv_GW at 900 eV": 30.9}, "error_in_%": {"Ge and Au at 400 eV": -23.9, "Ge_d and Au at 400 eV": -26.3, "Ge_sv_GW and Au_sv_GW at 900 eV": 6.7}}, {"distance_Å": 1.5, "all_electrons_eV": 16.7, "VASP_eV": {"Ge and Au at 400 eV": 13.74, "Ge_d and Au at 400 eV": 13.68, "Ge_sv_GW and Au_sv_GW at 900 eV": 17.44}, "error_in_%": {"Ge and Au at 400 eV": -17.7, "Ge_d and Au at 400 eV": -18.1, "Ge_sv_GW and Au_sv_GW at 900 eV": 4.4}}, {"distance_Å": 1.6, "all_electrons_eV": 8.873, "VASP_eV": {"Ge and Au at 400 eV": 7.708, "Ge_d and Au at 400 eV": 7.944, "Ge_sv_GW and Au_sv_GW at 900 eV": 9.18}, "error_in_%": {"Ge and Au at 400 eV": -13.1, "Ge_d and Au at 400 eV": -10.5, "Ge_sv_GW and Au_sv_GW at 900 eV": 3.5}}, {"distance_Å": 1.8, "all_electrons_eV": 0.747, "VASP_eV": {"Ge and Au at 400 eV": 0.619, "Ge_d and Au at 400 eV": 0.828, "Ge_sv_GW and Au_sv_GW at 900 eV": 0.842}}, {"distance_Å": 2.0, "all_electrons_eV": -2.34, "VASP_eV": {"Ge and Au at 400 eV": -2.349, "Ge_d and Au at 400 eV": -2.293, "Ge_sv_GW and Au_sv_GW at 900 eV": -2.299}}, {"distance_Å": 2.2, "all_electrons_eV": -3.271, "VASP_eV": {"Ge and Au at 400 eV": -3.277, "Ge_d and Au at 400 eV": -3.259, "Ge_sv_GW and Au_sv_GW at 900 eV": -3.245}}, {"distance_Å": 2.4, "all_electrons_eV": -3.293, "VASP_eV": {"Ge and Au at 400 eV": -3.295, "Ge_d and Au at 400 eV": -3.289, "Ge_sv_GW and Au_sv_GW at 900 eV": -3.276}}]}, "run_times": ["a free atom's levels in PySCF, in r²SCAN and then Hartree–Fock, to choose its frozen core, 2 runs (1 atoms): 3 to 28 s each on 16 vCPUs (AMD EPYC).", "all-electron runs of a free atom in PySCF: a search of its configurations in r²SCAN, and then LDA, PBE0, ωB97M-V, Hartree–Fock, MP2 and CCSD(T), 2 runs (1 atoms): 18 to 216 s each on 16 vCPUs (AMD EPYC).", "all-electron runs of the pair at each distance in PySCF: a search of its configurations in r²SCAN, and then LDA, PBE0, ωB97M-V, Hartree–Fock, MP2 and CCSD(T) (2 atoms): 2,675 s on 32 vCPUs (AMD EPYC).", "a search of the pair's configurations, in all-electron Hartree–Fock in PySCF (2 atoms): 1,061 s on 32 vCPUs (Intel Xeon).", "all-electron runs of a free atom in PySCF, from each high-spin filling of its s and d orbitals: r²SCAN, LDA, PBE0, ωB97M-V, Hartree–Fock, MP2 and CCSD(T) (1 atoms): 109 s on 16 vCPUs (AMD EPYC).", "all-electron r²SCAN single points without spin in PySCF, of the pair and its atoms (2 atoms): 194 s on 16 vCPUs (Intel Xeon)."]}